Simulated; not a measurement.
{"material": "amorphous Si₆₁H₃₉ at 1.882 g/cm³", "family": "covalent amorphous films", "design": {"base": "Si", "second": "H", "second_percent": 39, "third": null, "third_percent": 0, "fourth": null, "fourth_percent": 0, "packing": 89}, "nominal_atomic_percent": {"H": 39.0, "Si": 61.0}, "method": "One cell of this glass, which learned potentials quenched from the melt and DFT then relaxed. One cell's values scatter about the glass's. Springs hindered gas molecules from forming while it was hot, and where there is Si they also hinder any O from bonding to C or H. The density is an input. So fast a quench leaves far more dangling bonds than a real film has, and the composition may really crystallise or unmix. VASP then calculated the cells in r²SCAN+rVV10 at one k-point, without spin. A cell counts as relaxed if no force is over 0.15 eV/Å. A learned potential proposes how the ions follow a strain or a field, and directions in which it slides are pinned. That can leave one cell's modulus a fifth too high. The moduli are Voigt's averages, an upper bound. Neighbours are counted within 0.4 Å of the sum of their covalent radii but not across four-membered rings, and their means are over the atoms other than hydrogen. The mean bond length averages each kind of bond's median, and leaves out bonds to hydrogen. The formation energy is from the elements' crystals and molecules, whose runs had their own cutoff and k-meshes, with no correction. The electrons' responses are plain r²SCAN's. The spectrum is of independent electrons on a finer mesh, with the empty bands raised by HSE06's shift. The index is at 633 nm, from ε∞ in a finite field, with that spectrum's dispersion. A defect's absorption can pull a cell's index below √ε∞.", "check_against_measurements": {"summary": "Against measurements on deposited films, at their measured densities, this method's mean error, and its root-mean-square error in a change, were: Young's modulus 15% high and 31% (9 cases, and 4 with no value); index 31% high and 76% (10 cases, and 7 with no value); dielectric constant κ 4% low and 23% (13 cases, and 1 with no value). Over amorphous materials of all sorts, they were 1% high and 2% for 50 bond lengths, and 1% high and 13% for 53 coordination numbers. The index did no better than predicting no change. No formation energy or thermal conductivity was compared.", "properties": {"Young's modulus": {"bar": "missed, with an error in a change of 31%, against a bar of 22% and 143% for predicting no change", "least_change_taken_as_resolved": "37%"}, "dielectric constant κ": {"bar": "missed, with an error in a change of 23%, against a bar of 15% and 40% for predicting no change", "least_change_taken_as_resolved": "27%"}, "mean bond length": {"bar": "missed, with an error in a change of 2.7% among films, against a bar of 2% and 22% for predicting no change", "least_change_taken_as_resolved": "4%"}, "mean coordination number": {"bar": "missed, with an error in a change of 13% (15% among films), against a bar of 10% and 69% for predicting no change", "least_change_taken_as_resolved": "17%"}}, "failed": {"refractive index": "an error in a change of 76%, against a bar of 3.5% and 18% for predicting no change"}}, "atoms_in_the_cell": {"H": 54, "Si": 85}, "density_g_per_cm3": 1.882, "youngs_modulus_gpa": 58.722, "mean_coordination": 3.965, "mean_bond_length_angstrom": 2.352, "formation_energy_ev_per_atom": 0.203, "pressure_gpa": 0.594, "static_dielectric_constant": 10.334, "refractive_index": 3.348, "bulk_modulus_gpa": 38.591, "shear_modulus_gpa": 23.557, "electronic_dielectric_constant": 8.858, "hse06_gap_between_levels_at_gamma_ev": 1.314, "failures": [], "structure_from_the_learned_potential": {"cubic_cell_side_angstrom": 12.915, "positions_angstrom": {"H": [[7.254, 8.938, 2.438], [11.637, 3.35, 6.252], [1.774, 7.143, 6.449], [0.768, 8.235, 8.621], [0.943, 2.031, 4.379], [5.98, 1.806, 3.216], [2.852, 4.895, 5.613], [0.46, 4.241, 4.893], [1.578, 10.014, 7.63], [3.052, 9.943, 3.116], [11.778, 5.863, 4.47], [11.596, 7.25, 6.06], [7.874, 3.349, 1.145], [9.85, 8.905, 11.526], [2.882, 7.388, 4.369], [2.692, 5.917, 10.912], [7.172, 8.973, 7.118], [5.458, 6.886, 6.727], [2.943, 5.197, 8.286], [0.999, 0.119, 5.335], [11.976, 7.746, 1.853], [8.401, 10.96, 7.321], [9.923, 6.283, 4.412], [11.87, 7.817, 11.575], [9.387, 8.321, 5.471], [6.697, 6.794, 3.34], [0.254, 11.306, 9.592], [11.412, 3.461, 3.509], [12.345, 2.367, 1.238], [3.216, 7.885, 8.422], [10.827, 5.351, 7.214], [5.675, 10.285, 5.295], [6.153, 7.098, 0.54], [8.741, 10.624, 4.764], [2.692, 7.497, 1.824], [3.802, 10.224, 6.826], [11.614, 9.963, 10.483], [7.152, 12.112, 5.048], [1.08, 4.636, 6.837], [4.55, 9.824, 8.812], [7.694, 6.688, 7.315], [11.501, 0.99, 4.429], [6.402, 11.007, 3.04], [4.865, 9.08, 1.245], [8.851, 4.728, 6.822], [12.582, 0.2, 3.099], [4.635, 4.436, 4.102], [2.398, 3.806, 3.735], [8.313, 5.824, 0.182], [1.04, 4.004, 9.062], [9.463, 10.765, 9.967], [12.883, 9.816, 11.949], [12.771, 12.316, 7.974], [10.999, 9.089, 6.529]], "Si": [[10.642, 10.07, 9.379], [7.69, 4.395, 5.948], [10.306, 3.565, 2.512], [6.153, 7.616, 9.903], [1.834, 2.51, 3.292], [7.368, 11.767, 2.197], [6.836, 2.19, 6.223], [8.916, 10.785, 0.743], [6.119, 4.407, 8.9], [4.192, 0.257, 4.831], [8.302, 4.087, 3.699], [6.924, 4.262, 1.866], [4.195, 4.284, 5.528], [1.908, 6.893, 11.743], [5.916, 11.682, 5.753], [0.296, 9.202, 4.406], [10.937, 5.396, 1.122], [2.928, 8.973, 11.481], [9.062, 6.873, 0.946], [4.228, 3.214, 9.57], [3.914, 4.867, 0.523], [11.492, 8.659, 2.928], [0.08, 6.927, 8.816], [6.999, 5.557, 10.788], [4.05, 8.576, 9.44], [4.794, 9.588, 12.761], [1.098, 12.189, 10.416], [1.53, 7.291, 4.978], [0.28, 5.309, 1.828], [2.19, 6.341, 1.026], [5.612, 1.625, 10.553], [11.687, 10.221, 5.88], [0.271, 1.503, 10.74], [10.224, 0.679, 7.184], [9.997, 3.644, 9.157], [11.072, 2.647, 11.036], [4.891, 12.338, 10.388], [1.848, 2.021, 12.448], [7.809, 7.613, 2.789], [1.763, 10.669, 3.347], [4.427, 2.088, 6.253], [8.698, 0.503, 3.116], [2.586, 11.005, 7.166], [8.297, 12.366, 11.91], [8.761, 8.79, 12.533], [7.6, 2.957, 11.592], [10.113, 11.1, 4.429], [7.989, 0.932, 7.808], [9.384, 1.519, 12.212], [3.009, 1.801, 8.143], [2.99, 12.494, 8.982], [1.25, 10.557, 12.11], [7.789, 2.746, 9.236], [2.86, 0.242, 0.77], [10.735, 10.745, 2.217], [4.854, 3.191, 1.859], [9.78, 7.862, 8.862], [1.177, 11.664, 1.258], [1.47, 5.235, 8.125], [0.742, 3.072, 1.316], [9.649, 7.717, 4.148], [6.468, 12.907, 0.396], [10.161, 1.369, 1.514], [4.518, 11.894, 12.632], [11.475, 11.637, 7.712], [11.19, 6.772, 7.393], [6.732, 9.237, 11.425], [7.192, 11.662, 7.857], [7.601, 7.941, 8.102], [3.707, 1.285, 2.709], [7.258, 2.022, 3.943], [6.963, 11.265, 10.19], [11.079, 4.94, 11.752], [6.095, 5.665, 0.128], [5.78, 5.43, 6.77], [12.013, 12.645, 1.808], [3.693, 3.24, 11.799], [9.417, 5.788, 10.227], [5.764, 2.18, 12.856], [11.468, 2.664, 7.564], [2.153, 12.112, 5.161], [0.725, 2.397, 8.618], [10.205, 0.427, 4.885], [0.257, 5.507, 4.16], [12.608, 6.621, 11.083]]}}, "structure_relaxed_by_dft": {"cubic_cell_side_angstrom": 12.915, "positions_angstrom": {"H": [[7.343, 8.966, 2.359], [11.562, 3.315, 6.198], [1.742, 7.147, 6.469], [0.844, 8.155, 8.64], [1.022, 2.082, 4.357], [5.928, 1.945, 3.282], [2.86, 4.881, 5.634], [0.548, 4.23, 4.894], [1.542, 10.008, 7.576], [3.066, 9.991, 3.078], [11.831, 5.847, 4.485], [11.715, 7.206, 6.054], [7.937, 3.496, 1.149], [9.804, 8.855, 11.426], [2.954, 7.38, 4.423], [2.732, 6.109, 10.884], [7.223, 8.84, 6.977], [5.452, 6.836, 6.876], [2.89, 5.13, 8.232], [1.002, 0.15, 5.344], [12.126, 7.79, 1.774], [8.292, 10.902, 7.384], [9.987, 6.186, 4.199], [11.829, 7.794, 11.58], [9.512, 8.184, 5.407], [6.707, 6.842, 3.291], [0.209, 11.257, 9.56], [11.388, 3.515, 3.583], [12.446, 2.235, 1.263], [3.168, 7.907, 8.517], [10.874, 5.334, 7.219], [5.674, 10.268, 5.294], [6.011, 7.136, 0.498], [8.751, 10.537, 4.755], [2.752, 7.386, 1.913], [3.795, 10.199, 6.798], [11.633, 9.956, 10.466], [7.186, 12.111, 5.075], [0.982, 4.592, 6.807], [4.477, 9.9, 8.856], [7.68, 6.572, 7.519], [11.476, 0.965, 4.49], [6.46, 10.976, 3.033], [4.899, 8.978, 1.322], [8.895, 4.717, 6.851], [12.603, 0.163, 3.2], [4.699, 4.486, 4.117], [2.468, 3.875, 3.647], [8.376, 5.717, 0.146], [0.936, 3.943, 9.11], [9.465, 10.772, 9.925], [12.875, 9.824, 11.988], [12.79, 12.34, 7.906], [11.052, 9.021, 6.538]], "Si": [[10.655, 10.073, 9.357], [7.724, 4.426, 5.973], [10.294, 3.59, 2.562], [6.158, 7.699, 9.922], [1.921, 2.545, 3.266], [7.427, 11.72, 2.177], [6.866, 2.222, 6.253], [8.99, 10.756, 0.724], [6.175, 4.314, 8.967], [4.218, 0.251, 4.836], [8.255, 4.14, 3.685], [6.861, 4.327, 1.83], [4.22, 4.3, 5.522], [1.892, 6.978, 11.809], [5.926, 11.67, 5.74], [0.34, 9.191, 4.397], [10.959, 5.379, 1.115], [2.927, 9.046, 11.548], [9.056, 6.829, 0.874], [4.185, 3.286, 9.56], [3.902, 4.756, 0.325], [11.576, 8.641, 2.873], [0.092, 6.882, 8.843], [7.027, 5.606, 10.779], [4.039, 8.625, 9.491], [4.807, 9.544, 12.863], [1.038, 12.177, 10.369], [1.577, 7.275, 4.982], [0.314, 5.251, 1.801], [2.269, 6.269, 1.046], [4.459, 1.753, 11.189], [11.702, 10.171, 5.87], [0.324, 1.507, 10.685], [10.182, 0.632, 7.202], [9.962, 3.604, 9.164], [11.146, 2.611, 11.018], [4.699, 12.427, 10.534], [1.977, 2.02, 12.335], [7.842, 7.618, 2.722], [1.767, 10.698, 3.324], [4.454, 2.096, 6.231], [8.671, 0.528, 3.112], [2.583, 10.988, 7.145], [8.394, 12.376, 11.906], [8.757, 8.781, 12.485], [7.827, 3.11, 11.693], [10.113, 11.061, 4.438], [7.956, 0.919, 7.845], [9.464, 1.542, 12.232], [3.037, 1.815, 8.123], [2.95, 12.487, 8.965], [1.226, 10.61, 12.117], [7.809, 2.64, 9.384], [2.895, 0.236, 0.827], [10.782, 10.728, 2.221], [4.877, 3.125, 1.687], [9.805, 7.875, 8.832], [1.15, 11.721, 1.26], [1.41, 5.126, 8.117], [0.811, 3.0, 1.274], [9.727, 7.644, 4.042], [6.547, 12.884, 0.383], [10.19, 1.401, 1.552], [4.533, 11.829, 12.766], [11.498, 11.619, 7.686], [11.226, 6.762, 7.375], [6.698, 9.346, 11.439], [7.101, 11.672, 7.88], [7.605, 7.941, 8.101], [3.775, 1.277, 2.713], [7.249, 2.055, 3.955], [6.871, 11.471, 10.256], [11.09, 4.893, 11.744], [6.036, 5.707, 0.052], [5.799, 5.381, 6.855], [12.012, 12.681, 1.888], [2.831, 3.956, 11.323], [9.433, 5.786, 10.207], [6.006, 2.158, 12.807], [11.401, 2.649, 7.527], [2.149, 12.132, 5.154], [0.713, 2.373, 8.499], [10.169, 0.391, 4.897], [0.304, 5.483, 4.143], [12.611, 6.607, 11.111]]}}, "run_times": ["melt and quenches on learned NEPs in LAMMPS, and an anneal on PET-MAD-S 1.6, 6 runs (138 to 139 atoms): 3,410 to 5,213 s each on 4 vCPUs (AMD EPYC, Intel Xeon).", "r²SCAN+rVV10 relaxation in VASP, 6 runs (138 to 139 atoms): 374 to 914 s each on 16 vCPUs (AMD EPYC, Intel Xeon).", "r²SCAN response to a field in VASP, 3 runs (138 to 139 atoms): 561 to 1,516 s each on 16 vCPUs (AMD EPYC, Intel Xeon).", "r²SCAN+rVV10 force constants in VASP, 3 runs (138 to 139 atoms): 618 to 719 s each on 16 vCPUs (AMD EPYC).", "r²SCAN+rVV10 elastic constants in VASP, 6 runs (138 to 139 atoms): 786 to 1,465 s each on 16 vCPUs (AMD EPYC, Intel Xeon).", "HSE06 levels in VASP, 4 runs (138 to 139 atoms): 72 to 414 s each on 16 vCPUs (AMD EPYC, Intel Xeon).", "r²SCAN optical spectrum in VASP, 4 runs (138 to 139 atoms): 305 to 407 s each on 16 vCPUs (AMD EPYC, Intel Xeon).", "r²SCAN response to a field in VASP, with no result: 60 s on 16 vCPUs (AMD EPYC)."]}